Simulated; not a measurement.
{"formula": "LaMgAg", "space_group": "P-62m", "property": "relaxed structure and formation energy", "method": {"name": "r²SCAN", "program": "dft", "known_error": "On alloys and other crystals with few anions or none in our tests, it missed measured formation enthalpies by 0.05 eV per atom and volumes by 1.5% on average."}, "notes": ["A learned potential took the relaxation's first steps, and DFT finished it. No distortion of lower symmetry was looked for, except any that an order of spins or orbitals brings, so the crystal may be unstable against one.", "The hull is built from a list of measured and predicted phases of these elements, in the same method. Most of those were relaxed by a learned potential and then loosely by DFT, which in a few left the potential's cell as it was.", "In our tests the cohesive energies of 22 transition metals missed by 0.4 eV per atom on average, and a compound carries its elements' errors in proportion.", "The states at the Fermi level are averaged over about 0.1 eV.", "A label such as Ag1 counts that element's sites, in the structure's order.", "The formation energy is relative to double hcp La, hcp Mg and fcc Ag.", "Our list of phases has no other structure of this formula, so none was compared."], "values": {"formation_energy_eV_per_atom": -0.268, "energy_above_hull_meV_per_atom": 0, "cohesive_energy_eV_per_atom": 3.11, "band_gap_eV": 0.0, "states_at_fermi_level_per_eV_per_atom": 1.04, "unenhanced_sommerfeld_coefficient_mJ_per_K2_per_mol_of_atoms": 2.46, "density_g_per_cm3": 5.7, "volume_Å3_per_atom": 26.33, "magnetic_order": "none", "dimensions_of_bonding": 3, "is_polar": false, "nearest_neighbours_Å": {"Mg–Ag": 2.86, "La–Ag": 3.22}, "neighbours": {"La": "5 Ag (4 at 3.22 and 1 at 3.33 Å) and 6 Mg (2 at 3.50 and 4 at 3.60 Å)", "Mg": "4 Ag (2 at 2.86 and 2 at 3.12 Å), 2 Mg at 3.26 Å and 6 La (2 at 3.50 and 4 at 3.60 Å)", "Ag1": "6 Mg at 2.86 Å and 3 La at 3.33 Å", "Ag2": "3 Mg at 3.12 Å and 6 La at 3.22 Å"}, "lowest_mixture_of_other_formulas": [{"formula": "La2MgAg2", "space_group": "P4/mbm", "share_of_atoms": 0.556, "formation_energy_eV_per_atom": -0.264, "structure_is_by_analogy": true}, {"formula": "LaMg2Ag", "space_group": "Cmcm", "share_of_atoms": 0.444, "formation_energy_eV_per_atom": -0.238, "structure_is_from": "OQMD"}], "energy_above_that_mixture_meV_per_atom": -16}, "structure": {"cell": {"a": 7.976, "c": 4.301}, "sites": [["La", "3f", 0.4176, 0, 0], ["Mg", "3g", 0.7644, 0, 0.5], ["Ag", "1a", 0, 0, 0], ["Ag", "2d", "1/3", "2/3", 0.5]], "relaxed_in": "r²SCAN", "before_relaxation": {"source": "a calculated one from the Materials Project", "space_group": "P-62m", "cell": {"a": 7.873, "c": 4.383}, "sites": [["La", "3f", 0.4183, 0, 0], ["Mg", "3g", 0.766, 0, 0.5], ["Ag", "1a", 0, 0, 0], ["Ag", "2d", "1/3", "2/3", 0.5]]}}, "notes_on_the_results": {"notes": ["The relaxed crystal is itself among the listed phases, one from the Materials Project, and the Materials Project or the COD lists a sample in its space group.", "No lower state came from starting with parallel or opposed spins."]}, "run_times": {"relaxation_and_ground_state": ["r²SCAN single point, 9 runs (9 atoms): from 8 s (200 k-points, light settings) to 2.2 min (200 k-points, spin-polarised, light settings) on 4 vCPUs (AMD EPYC), summing to 5.6 min.", "r²SCAN single point, 4 runs (18 atoms, spin-polarised, light settings): from 35 s (100 k-points) to 2.5 min (144 k-points) on 16 vCPUs, summing to 6.6 min.", "r²SCAN relaxation (9 atoms, 225 k-points, 6 steps): 55 s on 4 vCPUs (AMD EPYC).", "r²SCAN single point with band energies (9 atoms, 225 k-points, bands at 116 k-points): 12 s on 16 vCPUs (AMD EPYC).", "Together these used 2.2 vCPU-hours."]}}